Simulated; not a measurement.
{"formula": "K5IBr4", "space_group": "I4/mmm", "property": "Bader charges", "method": {"name": "r²SCAN+rVV10, with Bader's analysis of the density", "program": "our DFT code", "known_error": "In our tests on over 100 crystals, our DFT code's and VASP's mean charges of an element differed by 0.01 e in the median, and by about 0.3 e at most, in perchlorates, where our DFT code's match a calculation with all the electrons."}, "notes": ["A Bader charge is not an oxidation state: in a salt it's usually smaller, and in an alloy it also counts how the atoms share the space.", "Our own script averages the atoms' charges, and gives any maximum of the density on a bond between two like atoms of a non-metal or metalloid to those atoms.", "The values leave out spin–orbit coupling.", "The remaining notes are on the crystal's structure and ground state.", "The gap of a halide in r²SCAN+rVV10 is typically 25 to 35% too narrow, by our tests.", "With spin–orbit coupling a gap in r²SCAN+rVV10 is usually too narrow, so it needn't be nearer the real one than the gap without."], "values": {"mean_charges_e": {"K": 0.84, "I": -0.8, "Br": -0.84}, "mean_basin_volumes_Å3": {"K": 22.2, "I": 57.2, "Br": 49.5}}, "structure": {"cell": {"a": 4.706, "c": 33.161}, "sites": [["K", "2a", 0, 0, 0], ["K", "4e", 0, 0, 0.2003], ["K", "4e", 0, 0, 0.3961], ["I", "2b", 0, 0, 0.5], ["Br", "4e", 0, 0, 0.1014], ["Br", "4e", 0, 0, 0.2986]], "relaxed_in": "r²SCAN+rVV10", "starting_structure": "a calculated one from the Alexandria database"}, "ground_state": {"method": "r²SCAN+rVV10", "program": "our DFT code", "energy_above_hull_meV_per_atom": 11, "magnetic_order": "none"}, "run_times": {"this_property": ["Our DFT code, r²SCAN+rVV10 single point with Bader charges (10 atoms, 128 k-points): 39 s on 4 vCPUs (Intel Xeon)."]}}